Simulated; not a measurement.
{"property": "formation energy and charge levels of a defect in a 2D semiconductor or insulator", "host": "monolayer h-BN (honeycomb)", "formula": "BN", "defect": "an adatom of Re", "symbol": "Re_ad", "series": ["Adatoms on monolayer h-BN, with what is put in changing", "Monolayers with Re as an adatom, with the host changing"], "method": "Plane-wave PAW DFT in our DFT code, on a free-standing monolayer that repeats only in its plane, with no symmetry and no vibrations. r²SCAN+rVV10 made 99 rough relaxations in a cell of 50 sites at one k-point, from different sites, remade bonds, random moves and net spins, and from the lowest neutral shapes among 120 relaxations in a learned potential. The search had no starts from the learned potential PET-MAD. In 3,051 other cases its starts gave a neutral form over 0.1 eV (4% of a typical gap) below the other first starts' in 1.0%, and such a form of another defect in 2.4%. That test covered only neutral states. r²SCAN+rVV10 relaxed the lowest few at each charge in the main cell of 162 sites at Γ, and HSE06, which has no dispersion here, relaxed the lowest few of those, and each charge's shape at the next. r²SCAN+rVV10 also tried HSE06's lowest. rev-vdW-DF2 relaxed only r²SCAN+rVV10's lowest, or failing that HSE06's. Each of these three functionals has its own lattice, which is held. Forces were brought under 0.025 eV/Å. The charges from −2 to +2 were tried. The screened hybrid is a single point on HSE06's structure. It is r²SCAN with a share of exact exchange that follows the sheet's calculated screening, from 18% at short range to 100% at long range. Spin–orbit coupling is only in the values that name it, which are single points with any moment along the normal. Each listed charge's lowest state in the main cell was tested by our DFT code's search for lower electronic states. A charged cell is corrected to a lone defect by our own form of the dielectric-slab correction (after Komsa and others, Phys. Rev. X 4, 031044), with r²SCAN+rVV10's static polarisabilities and the far atoms' potentials.", "lab_check_and_known_error": "This kind missed its lab check for levels, sites and ionisation energies, and passed it for the type of doping. The levels were measured by tunnelling in Mo and W dichalcogenides on substrates, while these sheets are free, and are themselves uncertain by 0.1 to 0.35 eV. With spin–orbit shifts added, HSE06's one-electron levels missed 21 measured depths by 0.30 eV on average (14% of the gap, against a mark of 10%), mostly by being shallower, and ordered 87% of clearly different pairs rightly. Its charge transition levels missed 12 by 0.29 eV (15%), the screened hybrid's by 0.27 (14%), and both ordered only 55% rightly. HSE06 had the measured type of doping in 24 of 26 cases, and the site, shape or spin in 10 of 14, some of them measured on thicker crystals, and two hosts' ionisation energies missed by 3% on average. Before doubtful measurements were set aside those were 25 of 29, 10 of 15 and, for three hosts, 6%. No formation energy was checked against a measurement. In r²SCAN+rVV10, and mostly in Mo and W dichalcogenides, a cell about twice as large moved formation energies and levels by 0.02 eV on average (under 1% of the mean energy or gap), though a shallow carrier's can move by 0.2. In that functional VASP repeated 49 formation energies to 0.02 eV on average (0.7% of their mean size), and 99 levels to under 0.01 eV (0.3% of the gap). In 59 cases from across this kind, a search with three times the starts found an HSE06 state that was over 0.1 eV lower (4% of a typical gap) at 10 of 195 charges, by up to 0.85 eV, though at none in a Mo or W dichalcogenide.", "definitions": "A defect counts as named while its guests stay near their sites and no other atom leaves its own by most of a bond. Other defects of the same atoms, such as swaps, weren't searched in full. Charge transition levels are thermodynamic, between the lowest shapes and spins found at each charge, and include the weakly screened energy of charging a sheet in vacuum. Of the band gaps, only the screened hybrid's and G₀W₀'s have that energy too, so a level just beyond another method's edge (a negative depth) can be inside a free sheet's gap. The screened hybrid's depths can be a few tenths of an eV too large, as its gap is mostly wider than G₀W₀'s and lacks spin–orbit coupling. A substrate or a dielectric would narrow the gap, and make donors and acceptors shallower. A carrier spreads over the cell if its mean weight on the outer half of the atoms is over 60% of that on all. A charge that is only such a carrier isn't counted, and a method that doesn't hold a charge has no value for its levels. A defect that is positive at mid-gap acts as a donor, and one that is negative as an acceptor, while a neutral one may still be a deep trap. There two charges are given where a level lies within 0.1 eV, and a neutral defect's spread carrier counts as given up. The screening length is 2π times the in-plane polarisability. One-electron levels are Kohn–Sham eigenvalues above that method's valence band, aligned by the far atoms with no charge correction. They're among the ten bands on either side of the last filled one, less those that spread over the cell. Without spin or spin–orbit coupling each holds two electrons. HSE06's solid reservoirs have r²SCAN+rVV10's cells, which are scaled to its own minimum unless they hold layers, chains or molecules. In a limit that is rich in one of the host's elements, the monolayer sets the other's, and no further compound is considered. A method in which the monolayer is unstable against its elements has no such limits. Heights count from the bent sheet, and nearest atoms are in Å from the defect's middle, with z along the normal. Moments are Hirshfeld's. A small v is a vacancy.", "notes": ["The bottom of this sheet's conduction band is a weakly bound state near the vacuum level, so depths from it are less sure.", "HSE06 suits metals poorly, so its formation energies that rest on metallic Re are less sure, though the levels don't rest on that. In HSE06, r²SCAN+rVV10 and rev-vdW-DF2 that metal has a cohesion of about 6.8, 8.0 and 8.1 eV an atom.", "Re_ad(0) is counted, in r²SCAN+rVV10 and the runs that start from it, with another shape. There: One Re lies 3.15 Å from the sheet's middle plane, in line with a site of N along the normal, with 1 N at 3.16 Å and 3 B at 3.43, 3.49 and 3.51 Å. No covalent bond's length joins the Re to the sheet.", "At the charge +2, HSE06 didn't hold a further hole at the defect.", "At the charge -2, HSE06 didn't hold a further electron at the defect."], "host_values": {"lattice_constants_Å": {"HSE06": [2.495], "r²SCAN+rVV10": [2.499], "rev-vdW-DF2": [2.509]}, "bonds_in_HSE06_Å": {"B–N": [1.44]}, "band_gap_eV": {"HSE06": 5.67, "screened hybrid": 7.72, "r²SCAN+rVV10": 5.21, "rev-vdW-DF2": 4.36, "r²SCAN+rVV10 with spin–orbit coupling": 5.21, "G₀W₀ from r²SCAN, on HSE06's structure": 7.34}, "valence_band_from_the_vacuum_eV": {"HSE06": -6.57, "screened hybrid": -7.85, "r²SCAN+rVV10": -6.04, "rev-vdW-DF2": -5.97, "r²SCAN+rVV10 with spin–orbit coupling": -6.04}, "static_screening_length_in_r²SCAN+rVV10_Å": 8.6, "formation_energy_eV_per_formula_unit": {"HSE06": -2.67, "r²SCAN+rVV10": -2.69, "rev-vdW-DF2": -2.55}}, "formation_energy_when_neutral_eV": {"caution": "Some of these results are doubtful; see the notes after them.", "from hcp Re": {"HSE06": 6.81, "r²SCAN+rVV10": 7.74, "rev-vdW-DF2": 7.89}, "notes_on_the_results": {"caution": ["At the charge 0, r²SCAN+rVV10 has another shape or spin than HSE06, and rev-vdW-DF2 starts from that."]}}, "energy_released_as_the_free_neutral_atom_joins_the_sheet_eV": {"HSE06": 0.02, "r²SCAN+rVV10": 0.22, "rev-vdW-DF2": 0.19}, "charge_with_the_Fermi_level_at_mid_gap": {"HSE06": "0", "screened hybrid": "0", "r²SCAN+rVV10": "0", "rev-vdW-DF2": "0"}, "charges_stable_within_the_gap": {"HSE06": [1, 0, -1], "screened hybrid": [1, 0, -1]}, "charge_transition_levels": [{"transition": "(+1/0)", "caution": "Some of these results are doubtful; see the notes after them.", "from_the_vacuum_eV": {"HSE06": -5.54, "screened hybrid": -5.44, "r²SCAN+rVV10": -5.2, "rev-vdW-DF2": -5.8, "r²SCAN+rVV10 with spin–orbit coupling": -5.18}, "above_the_valence_band_eV": {"HSE06": 1.03, "screened hybrid": 2.4, "r²SCAN+rVV10": 0.84, "rev-vdW-DF2": 0.17, "r²SCAN+rVV10 with spin–orbit coupling": 0.86}, "below_the_conduction_band_eV": {"HSE06": 4.64, "screened hybrid": 5.32, "r²SCAN+rVV10": 4.36, "rev-vdW-DF2": 4.19, "r²SCAN+rVV10 with spin–orbit coupling": 4.35}, "notes_on_the_results": {"caution": ["At the charge 0, r²SCAN+rVV10 has another shape or spin than HSE06, and rev-vdW-DF2 starts from that."]}}, {"transition": "(0/-1)", "caution": "Some of these results are doubtful; see the notes after them.", "from_the_vacuum_eV": {"HSE06": -1.53, "screened hybrid": -1.57, "r²SCAN+rVV10": -1.89, "rev-vdW-DF2": -2.26, "r²SCAN+rVV10 with spin–orbit coupling": -1.87}, "above_the_valence_band_eV": {"HSE06": 5.04, "screened hybrid": 6.28, "r²SCAN+rVV10": 4.15, "rev-vdW-DF2": 3.71, "r²SCAN+rVV10 with spin–orbit coupling": 4.17}, "below_the_conduction_band_eV": {"HSE06": 0.63, "screened hybrid": 1.44, "r²SCAN+rVV10": 1.06, "rev-vdW-DF2": 0.65, "r²SCAN+rVV10 with spin–orbit coupling": 1.04}, "notes_on_the_results": {"caution": ["At the charge 0, r²SCAN+rVV10 has another shape or spin than HSE06, and rev-vdW-DF2 starts from that."]}}], "agreement_of_the_methods": "HSE06, r²SCAN+rVV10 and rev-vdW-DF2 agree on the sign of the formation energy from the elements, and span 1.08 eV, or 14% of the largest. HSE06, screened hybrid, r²SCAN+rVV10 and rev-vdW-DF2 agree on its charge at mid-gap. From the vacuum, the 4 functionals' (+1/0) levels span 0.60 eV, or 11% of HSE06's gap. From the vacuum, the 4 functionals' (0/-1) levels span 0.73 eV, or 13% of HSE06's gap.", "states": [{"charge": 1, "method": "HSE06", "net_spin_μB": 6, "structure": "One Re lies 2.38 Å from the sheet's middle plane, in a hollow, with 3 N at 2.73 Å and 3 B at 2.81 Å. The sheet bends by 0.2 Å across the cell.", "largest_moments_μB": ["Re 5.56", "N 0.08", "N 0.08", "N 0.07"], "Bader_charges_e": ["Re +0.75"], "one_electron_levels_in_the_gap_eV": {"HSE06": ["4.19 (×2): up, empty, 60% on Re, 21% on N, 19% on B", "5.26: up, empty, 39% on B, 38% on Re, 23% on N", "5.48 (×2): up, empty, 68% on B, 26% on N, 6% on Re", "5.64: up, empty, 51% on B, 45% on N", "2.08: down, empty, 83% on Re, 10% on N, 7% on B", "2.46 (×2): down, empty, 85% on Re, 8% on B, 7% on N", "3.03 (×2): down, empty, 88% on Re, 9% on N", "3.14: down, empty, 83% on Re, 10% on N, 7% on B", "5.43 (×2): down, empty, 44% on B, 30% on Re, 26% on N"], "r²SCAN+rVV10 with spin–orbit coupling": ["1.38: empty", "1.63: empty", "1.81: empty", "2.28: empty", "2.38: empty", "2.63: empty", "3.28: empty", "3.76: empty", "4.58: empty", "4.77 (×4): empty", "4.98: empty", "5.04 (×4): empty", "5.07: empty", "5.15: empty"]}, "charge_correction_eV": 0.96, "nearest_atoms": ["Re 0.00 0.00 2.53", "N 0.00 -1.43 0.21", "N -1.25 0.73 0.21", "N 1.25 0.73 0.20", "B -1.27 -0.72 0.13", "B 1.27 -0.72 0.13", "B 0.00 1.47 0.13"]}, {"charge": 0, "method": "HSE06", "net_spin_μB": 5, "structure": "One Re lies 4.06 Å from the sheet's middle plane, in line with a site of B along the normal, with 1 B at 4.07 Å. No covalent bond's length joins the Re to the sheet.", "largest_moments_μB": ["Re 5.00"], "Bader_charges_e": ["Re +0.02"], "one_electron_levels_in_the_gap_eV": {"HSE06": ["5.19 (×2): up, empty, 80% on Re, 10% on B, 10% on N", "5.26: up, empty, 73% on Re, 14% on N, 13% on B", "1.61: down, filled, 94% on Re", "4.39 (×5): down, empty, 98% on Re"], "r²SCAN+rVV10 with spin–orbit coupling": ["1.53: filled", "3.10: empty", "3.40: empty", "3.71 (×2): empty", "3.74: empty", "4.48: empty", "4.82: empty", "4.88: empty", "5.18: empty"]}, "nearest_atoms": ["Re 0.00 0.00 4.08", "B 0.15 -0.12 0.02", "N 0.15 1.32 0.01", "N -1.09 -0.84 0.02", "N 1.40 -0.84 0.02"]}, {"charge": -1, "method": "HSE06", "net_spin_μB": 4, "structure": "One Re lies 2.63 Å from the sheet's middle plane, in line with a site of B along the normal, with 1 B at 2.26 Å. The sheet bends by 0.4 Å across the cell.", "largest_moments_μB": ["Re 4.00"], "Bader_charges_e": ["Re -0.37"], "one_electron_levels_in_the_gap_eV": {"HSE06": ["0.32 (×2): up, filled, 83% on N, 14% on B", "1.87 (×2): up, filled, 96% on Re", "2.06: up, filled, 89% on Re, 7% on B, 5% on N", "2.11 (×2): up, filled, 88% on Re, 7% on N", "2.33: up, filled, 58% on Re, 26% on N, 16% on B", "0.37 (×2): down, filled, 85% on N, 14% on B", "3.13: down, filled, 43% on Re, 30% on B, 27% on N", "3.92: down, filled, 86% on Re, 8% on B, 6% on N"], "r²SCAN+rVV10 with spin–orbit coupling": ["0.31 (×2): filled", "0.35 (×2): filled", "1.63: filled", "1.73: filled", "1.86: filled", "2.21: filled", "2.26: filled", "2.36: filled", "2.90: filled", "3.55: filled", "4.96: empty"]}, "charge_correction_eV": 1.01, "nearest_atoms": ["Re 0.00 0.00 3.02", "B 0.00 0.00 0.76", "N 1.26 -0.73 0.38", "N 0.00 1.47 0.39", "N -1.27 -0.73 0.38"], "next_states_found": [{"higher_by_eV": {"HSE06": 0.24}, "net_spin_μB": 4, "structure": "One Re lies 2.18 Å from the sheet's middle plane, with 1 N at 2.30 Å and 2 B at 2.32 Å. The sheet bends by 0.4 Å across the cell."}, {"higher_by_eV": {"HSE06": 0.31}, "net_spin_μB": 2, "structure": "One Re lies 1.94 Å from the sheet's middle plane, in line with a site of N along the normal, with 1 N at 2.14 Å and 3 B at 2.30 Å. The sheet bends by 0.3 Å across the cell."}]}], "lowest_neutral_shapes_of_the_search": [{"method": "r²SCAN+rVV10, roughly, in the small cell", "above_the_lowest_eV": 0.0, "net_spin_μB": 5, "structure": "One Re lies 3.18 Å from the sheet's middle plane, in line with a site of N along the normal, with 1 N at 3.20 Å and 3 B at 3.45, 3.52 and 3.55 Å. No covalent bond's length joins the Re to the sheet."}, {"method": "r²SCAN+rVV10, roughly, in the small cell", "above_the_lowest_eV": 0.24, "net_spin_μB": 5, "structure": "One Re lies 2.39 Å from the sheet's middle plane, bridging two atoms, with 1 B at 2.31 Å and 1 N at 2.44 Å. The sheet bends by 0.2 Å across the cell."}, {"method": "r²SCAN+rVV10, roughly, in the small cell", "above_the_lowest_eV": 0.71, "net_spin_μB": 3, "structure": "One Re lies 2.08 Å from the sheet's middle plane, in line with a site of N along the normal, with 1 N at 2.08 Å and 3 B at 2.37 (×2) and 2.73 Å. The sheet bends by 0.2 Å across the cell."}, {"method": "r²SCAN+rVV10, roughly, in the small cell", "above_the_lowest_eV": 0.95, "net_spin_μB": 3, "structure": "One Re lies 2.83 Å from the sheet's middle plane, in line with a site of N along the normal, with 1 N at 2.80 Å and 3 B at 3.18 Å."}], "run_times": ["r²SCAN+rVV10 single point in our DFT code (50 atoms): 9 s on 4 vCPUs (AMD EPYC).", "r²SCAN+rVV10 rough relaxations of the search, up to eight in turn, in our DFT code, 23 runs (51 atoms): 60 to 3,028 s each on 4 vCPUs (AMD EPYC 9755).", "relaxations with a learned potential, and not DFT (51 atoms): 3 s on one shared H100.", "r²SCAN+rVV10 single point in our DFT code, 5 runs (162 to 163 atoms): 28 to 336 s each on 16 vCPUs (AMD EPYC, AMD EPYC 9755).", "r²SCAN+rVV10 relaxation in our DFT code, 11 runs (163 atoms): 183 to 1,450 s each on 16 vCPUs (AMD EPYC 9755, Intel Xeon 6975P-C).", "HSE06 single point in our DFT code (162 atoms): 16 s on one H200.", "HSE06 relaxation in our DFT code, 13 runs (163 atoms): 22 to 141 s each on one H100.", "HSE06 search for a lower electronic state in our DFT code, 3 runs (163 atoms): 30 to 34 s each on one H100.", "r²SCAN+rVV10 search for a lower electronic state in our DFT code, 4 runs (163 atoms): 232 to 322 s each on 16 vCPUs (AMD EPYC 9755).", "screened hybrid single point in our DFT code (162 atoms): 33 s on one H200.", "screened hybrid single point with a search for a lower electronic state in our DFT code, 3 runs (163 atoms): 82 to 112 s each on one H100.", "rev-vdW-DF2 single point in our DFT code (162 atoms): 27 s on 16 vCPUs (AMD EPYC).", "rev-vdW-DF2 relaxation with a search for a lower electronic state in our DFT code, 3 runs (163 atoms): 324 to 425 s each on 16 vCPUs (AMD EPYC 9755, Intel Xeon Platinum 8375C).", "r²SCAN+rVV10 spin–orbit single point in our DFT code (162 atoms): 14 s on one H200.", "r²SCAN+rVV10 spin–orbit single point with a search for a lower electronic state in our DFT code, 3 runs (163 atoms): 24 to 44 s each on one H100."]}